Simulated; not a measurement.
{"formula": "CrMn2Si6", "space_group": "C222", "property": "Bader charges", "method": {"name": "r²SCAN, with Bader's analysis of the density", "program": "our DFT code", "known_error": "In our tests on over 100 crystals, our DFT code's and VASP's mean charges of an element differed by 0.01 e in the median, and by about 0.3 e at most, in perchlorates, where our DFT code's match a calculation with all the electrons."}, "notes": ["A Bader charge is not an oxidation state: in a salt it's usually smaller, and in an alloy it also counts how the atoms share the space.", "Our own script averages the atoms' charges, and gives any maximum of the density on a bond between two like atoms of a non-metal or metalloid to those atoms.", "The remaining notes are on the crystal's structure and ground state.", "r²SCAN puts the magnetic metals Cr, Fe and Co too low in energy beside many of their compounds, so one that has been made can seem unstable, most of all where that element is among its competing phases.", "r²SCAN can choose the wrong magnetic order, or give one to a crystal that really has none."], "caution": "The crystal's structure or ground state is in some doubt; see the notes after the results.", "structure": {"cell": {"a": 4.373, "b": 7.481, "c": 6.381}, "sites": [["Cr", "2a", 0, 0, 0], ["Mn", "4k", 0.25, 0.25, 0.6753], ["Si", "4g", 0, 0.3338, 0], ["Si", "8l", 0.25, 0.0843, 0.3346]], "relaxed_in": "r²SCAN", "starting_structure": "a calculated one from the Alexandria database"}, "values": {"mean_charges_e": {"Cr": 0.44, "Mn": 0.17, "Si": -0.13}, "mean_basin_volumes_Å3": {"Cr": 9.9, "Mn": 10.4, "Si": 12.3}}, "ground_state": {"method": "r²SCAN", "program": "our DFT code", "energy_above_hull_meV_per_atom": 82, "magnetic_order": "antiferromagnetic"}, "notes_on_the_results": {"notes": ["The remaining notes are on the crystal's structure and ground state.", "Calculated moments can open a gap as narrow as this crystal's in one that is really a metal, as r²SCAN's do in TaSe₂, though a real gap may also be wider."]}, "run_times": {"this_property": ["Our DFT code, r²SCAN single point with Bader charges (18 atoms, 192 k-points, spin-polarised): 23 s on 16 vCPUs (AMD EPYC)."]}}